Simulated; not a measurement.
{"formula": "YNiP", "space_group": "P-6m2", "property": "Bader charges", "method": {"name": "r²SCAN, with Bader's analysis of the density", "program": "our DFT code", "known_error": "In our tests on over 100 crystals, our DFT code's and VASP's mean charges of an element differed by 0.01 e in the median, and by about 0.3 e at most, in perchlorates, where our DFT code's match a calculation with all the electrons."}, "notes": ["A Bader charge is not an oxidation state: in a salt it's usually smaller, and in an alloy it also counts how the atoms share the space.", "Our own script averages the atoms' charges, and gives any maximum of the density on a bond between two like atoms of a non-metal or metalloid to those atoms.", "Electrons between the atoms, as in an electride, count as an atom's unless the density has a maximum there."], "structure": {"cell": {"a": 3.868, "c": 11.698}, "sites": [["Y", "1a", 0, 0, 0], ["Y", "2g", 0, 0, 0.3328], ["Ni", "1d", "1/3", "2/3", 0.5], ["Ni", "2i", "2/3", "1/3", 0.162], ["P", "1f", "2/3", "1/3", 0.5], ["P", "2h", "1/3", "2/3", 0.1692]], "relaxed_in": "r²SCAN", "starting_structure": "a calculated one from the Alexandria database"}, "values": {"mean_charges_e": {"Y": 1.77, "Ni": -0.5, "P": -1.27}, "mean_basin_volumes_Å3": {"Y": 14.4, "Ni": 15.3, "P": 20.8}}, "ground_state": {"method": "r²SCAN", "program": "our DFT code", "energy_above_hull_meV_per_atom": 0, "magnetic_order": "none"}, "run_times": {"this_property": ["Our DFT code, r²SCAN single point with Bader charges (9 atoms, 845 k-points): 51 s on 4 vCPUs (Intel Xeon)."]}}